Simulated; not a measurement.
{"formula": "KLi4NbO5", "space_group": "P-1", "property": "point defect", "of": {"defect": "O vacancy", "site": ["O", "2i", 0.424, 0.7125, 0.869]}, "method": {"name": "HSE06 supercell at one k-point, with the atoms held where r²SCAN left them after a search in PBEsol, and corrected for its size", "program": "VASP 6.6.1, with our DFT code for the band gap and the permittivities, and pydefect 0.10.1 for the correction", "known_error": "Seven anion vacancies' levels were 0.5 eV from measured ones on average."}, "notes": ["The remaining notes are on the crystal's structure and ground state.", "In a wide-gap oxide of Ti, V, Nb, Ta, Mo or W, the gap in r²SCAN is typically 0 to 15% below the measured edge of absorption, by our tests."], "caution": "Some of these results are doubtful; see the notes after them.", "structure": {"cell": {"a": 5.774, "b": 5.886, "c": 8.212, "alpha": 88.22, "beta": 79.08, "gamma": 60.74}, "sites": [["K", "2i", 0.1139, 0.237, 0.0829], ["Li", "2i", 0.0952, 0.6107, 0.4159], ["Li", "2i", 0.1603, -0.0018, 0.3788], ["Li", "2i", 0.3859, 0.6637, 0.1142], ["Li", "2i", 0.4079, 0.3956, 0.602], ["Nb", "2i", 0.3558, 0.9396, 0.6988], ["O", "2i", 0.0221, 0.8158, 0.2257], ["O", "2i", 0.2408, 0.7562, 0.553], ["O", "2i", 0.2799, 0.2351, 0.4659], ["O", "2i", 0.424, 0.7125, 0.869], ["O", "2i", 0.474, 0.1649, 0.7785]], "relaxed_in": "r²SCAN", "starting_structure": "a calculated one from the Materials Project"}, "values": {"host_band_gap_eV": 5.59, "stable_charges": [2, 1, 0, -1], "transition_levels": [{"charges": "+2/+1", "above_valence_band_eV": 3.28, "below_conduction_band_eV": 2.31}, {"charges": "+1/0", "above_valence_band_eV": 3.49, "below_conduction_band_eV": 2.1}, {"charges": "0/-1", "above_valence_band_eV": 4.85, "below_conduction_band_eV": 0.75}]}, "ground_state": {"method": "r²SCAN", "program": "our DFT code", "energy_above_hull_meV_per_atom": 0, "magnetic_order": "none"}, "notes_on_the_results": {"notes": ["Charges from +2 to −2 were calculated, in a supercell of 88 atoms whose images lie 10.3 Å apart. There, at one mean-value k-point, away from Γ, VASP relaxed twelve defect structures with PBEsol, and then, with r²SCAN, the best at each charge that the defect held. A relaxation stops, often at its first step in the second functional, once it is predicted to gain under 4 meV more in the first or 8 meV in the second, and that gain is counted. One that runs out of steps may have up to 50 meV left. The size correction (after Kumagai and Oba) uses a static permittivity of 9.7 to 13.5 by axis. Of three sites it is on the one that is lowest at a charge of +2, by 0.06 and 0.16 eV in PBEsol. Its other charges were started only there, and on another site its levels may differ. Of the five sites that O has, only three were calculated.", "VASP then ran HSE06 on four of the defect's structures and on the perfect cell, with the atoms held. Those are the states that were stable in r²SCAN or might become so, and the hybrid hasn't tested any other charge. The valence-band top is the perfect cell's highest level, moved by r²SCAN's step from its k-point to the true top, and the gap of 5.6 eV is HSE06's by our DFT code.", "As the Fermi level rises through the gap, the defect's charge goes from +2 to +1, then 0, then −1. (+2/+1) lies 3.28 eV above the valence-band top and 2.31 eV below the conduction-band bottom. (+1/0) lies 3.49 eV above the valence-band top and 2.10 eV below the conduction-band bottom. (0/−1) lies 4.85 eV above the valence-band top and 0.75 eV below the conduction-band bottom.", "Counting from the valence-band top, the study from r²SCAN's energies, in the same gap, has (+2/+1) at 3.19 eV; (+1/0) at 3.50 eV; (0/−1) at 4.86 eV.", "At a charge of +2, its nearest Nb (at first 1.86 Å away) moves about 0.55 Å outwards, and its 2 nearest Li (at first 1.95 to 2.01 Å away) move about 0.3 Å outwards. At a charge of +1, with one unpaired electron and 58% of the atoms' spin on one Nb, its nearest Nb (at first 1.86 Å away) moves about 0.3 Å outwards, and its 2 nearest Li (at first 1.95 to 2.01 Å away) move about 0.15 Å outwards. At a charge of 0, its nearest Nb (at first 1.86 Å away) moves about 0.05 Å inwards, and its 2 nearest Li (at first 1.95 to 2.01 Å away) move about 0.05 Å outwards. At a charge of −1, with one unpaired electron and 83% of the atoms' spin on one Nb, its nearest Nb (at first 1.86 Å away) moves about 0.05 Å inwards, and its 2 nearest Li (at first 1.95 to 2.01 Å away) move by under 0.05 Å on average.", "At a charge of +2, HSE06 leaves a force of 0.9 eV/Å, net of any in the perfect cell, on an atom, so that state might gain up to some tenths of an eV by relaxing.", "The charge +1 is stable by only 0.11 eV, which is within this method's error, so it may not be stable at all. In the study in r²SCAN, the last electron at a charge of −1 is bound hardly more deeply, if at all, than one that traps itself in the perfect crystal, which gains 0.87 eV with its self-interaction avoided. So it may belong or pass to the host, and that charge may not be stable. In such a compound of Nb, HSE06's gap may be too wide as well as too narrow, and the levels' depths err with it."]}, "run_times": {"this_property": ["Our DFT code, r²SCAN single point (22 atoms, 48 k-points): 10 s on 4 vCPUs (AMD EPYC).", "Our DFT code, HSE06 single point with band energies (22 atoms, 24 k-points, bands at 5 k-points): 2.1 min on 16 vCPUs (AMD EPYC).", "Our DFT code, r²SCAN single point with band energies (22 atoms, 75 k-points, bands at 4 k-points): 7 s on 16 vCPUs (AMD EPYC).", "Our DFT code, r²SCAN DFPT Γ-point phonons, permittivity and Born charges with their ground state (22 atoms, 48 k-points, further k-points of its own for the field's response): 42 s on 16 vCPUs (AMD EPYC).", "pydefect, finite-size charge corrections, 17 runs: 2 to 3 s each on 4 vCPUs (AMD EPYC), summing to 38 s.", "Its runs, timed or not, include those on the perfect crystal, and the semilocal search for the defect's structures."]}}